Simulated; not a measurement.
{"formula": "MgZr6Bi", "space_group": "Amm2", "property": "Bader charges", "method": {"name": "r²SCAN, with Bader's analysis of the density", "program": "our DFT code", "known_error": "In our tests on over 100 crystals, our DFT code's and VASP's mean charges of an element differed by 0.01 e in the median, and by about 0.3 e at most, in perchlorates, where our DFT code's match a calculation with all the electrons."}, "notes": ["Sites are numbered by element in the order of the structure's list, and are given only where an element's atoms differ by 0.05 e or more.", "A Bader charge is not an oxidation state: in a salt it's usually smaller, and in an alloy it also counts how the atoms share the space.", "Our own script averages the atoms' charges, and gives any maximum of the density on a bond between two like atoms of a non-metal or metalloid to those atoms.", "Electrons between the atoms, as in an electride, count as an atom's unless the density has a maximum there.", "The values leave out spin–orbit coupling."], "values": {"mean_charges_e": {"Mg": 1.38, "Zr": 0.04, "Bi": -1.6}, "charges_of_unlike_sites_e": {"Zr1": 0.05, "Zr2": 0.22, "Zr3": -0.08, "Zr4": 0.06}, "mean_basin_volumes_Å3": {"Mg": 7.3, "Zr": 24.0, "Bi": 33.9}}, "structure": {"cell": {"a": 5.228, "b": 6.438, "c": 10.986}, "sites": [["Mg", "2a", 0, 0, 0], ["Zr", "2b", 0.5, 0, 0.1774], ["Zr", "2b", 0.5, 0, 0.6784], ["Zr", "4d", 0, 0.2465, 0.7429], ["Zr", "4e", 0.5, 0.2453, 0.9278], ["Bi", "2a", 0, 0, 0.4934]], "relaxed_in": "r²SCAN", "starting_structure": "a calculated one from the Alexandria database"}, "ground_state": {"method": "r²SCAN", "program": "our DFT code", "energy_above_hull_meV_per_atom": 94, "magnetic_order": "none"}, "run_times": {"this_property": ["Our DFT code, r²SCAN single point with Bader charges (8 atoms, 504 k-points): 38 s on 4 vCPUs (AMD EPYC)."]}}